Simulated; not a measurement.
{"formula": "CsGeCl3", "space_group": "R3m", "property": "relaxed structure and ground state", "method": {"name": "revPBE", "program": "dft", "in_general": "The crystal is relaxed with density functional theory in a plane-wave PAW code, using revPBE, a GGA functional, with spin. DFT starts from a learned potential's guess (PET-MAD or PET-OMat) where that lies near the starting structure, and from the starting structure too where the guess goes far. A few collinear magnetic orders are tried wherever a moment survives, and the relaxation keeps the starting symmetry unless such an order lowers it. All this is at 0 K, for perfectly ordered crystals, without zero-point energy, spin–orbit coupling, a Hubbard U or long-range dispersion forces."}, "values": {"volume_Å3_per_atom": 43.09, "density_g_per_cm3": 2.4, "formation_energy_eV_per_atom": -1.349, "band_gap_eV": 3.23, "least_direct_gap_eV": 3.23, "magnetic_order": "none"}, "structure": {"cell": {"a": 7.834, "c": 12.159}, "sites": [["Cs", "3a", 0, 0, 0], ["Ge", "3a", 0, 0, 0.5292], ["Cl", "9b", 0.1514, 0.8486, 0.4306]], "relaxed_in": "revPBE", "starting_structure": "a calculated one from the Materials Project", "before_relaxation": {"space_group": "R3m", "cell": {"a": 7.694, "c": 9.535}, "sites": [["Cs", "3a", 0, 0, 0], ["Ge", "3a", 0, 0, 0.4829], ["Cl", "9b", 0.1506, 0.8494, 0.351]]}}, "notes_on_the_results": {"notes": ["Relaxed CsGeCl₃: space group R3m, 5 atoms in the primitive cell, 43.09 Å³ per atom, 2.40 g/cm³", "Neighbours: Cs has 9 Cl (3 at 3.79 and 6 at 4.10 Å). Ge has 3 Cl at 2.38 Å [GeCl₃ trigonal pyramid]. Cl has 1 Ge at 2.38 Å and 3 Cs (1 at 3.79 and 2 at 4.10 Å).", "DFT ends in this structure from a learned potential's guess, which lay near the starting structure.", "Formation energy: −1.349 eV per atom, from bcc Cs (space group Im-3m), Ge (space group Fd-3m) and Cl₂ molecules.", "Magnetism: no moments survive from a start with parallel spins.", "Band gap (revPBE): 3.23 eV, direct, at the zone-boundary point k = (0, 0, 1.5). Here k is in the reciprocal axes of the conventional cell."]}, "run_times": {"this_calculation": ["revPBE single point (5 atoms, 54 k-points, spin-polarised): 5 s on 4 vCPUs (AMD EPYC).", "revPBE relaxation, 3 runs (5 atoms): from 4 s (50 k-points, 2 steps) to 9 s (54 k-points, 12 steps) on 4 vCPUs (AMD EPYC), summing to 20 s.", "revPBE single point with band energies, 2 runs (5 atoms, 50 k-points): 3 s (bands at 3 k-points) and 6 s (bands at 61 k-points) on 4 vCPUs (AMD EPYC).", "Together these used 2.3 vCPU-minutes."]}}